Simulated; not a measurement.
{"material": "amorphous Si₆₇N₃₃ at 2.327 g/cm³", "family": "covalent amorphous films", "design": {"base": "Si", "second": "N", "second_percent": 33, "third": null, "third_percent": 0, "fourth": null, "fourth_percent": 0, "packing": 88}, "nominal_atomic_percent": {"N": 33.0, "Si": 67.0}, "method": "One cell of this glass, which learned potentials quenched from the melt and DFT then relaxed. One cell's values scatter about the glass's. Springs hindered gas molecules from forming while it was hot, and where there is Si they also hinder any O from bonding to C or H. The density is an input. So fast a quench leaves far more dangling bonds than a real film has, and the composition may really crystallise or unmix. VASP then calculated the cells in r²SCAN+rVV10 at one k-point, without spin. A cell counts as relaxed if no force is over 0.15 eV/Å. A learned potential proposes how the ions follow a strain or a field, and directions in which it slides are pinned. That can leave one cell's modulus a fifth too high. The moduli are Voigt's averages, an upper bound. Neighbours are counted within 0.4 Å of the sum of their covalent radii but not across four-membered rings, and their means are over the atoms other than hydrogen. The mean bond length averages each kind of bond's median, and leaves out bonds to hydrogen. The formation energy is from the elements' crystals and molecules, whose runs had their own cutoff and k-meshes, with no correction. The electrons' responses are plain r²SCAN's. The spectrum is of independent electrons on a finer mesh, with the empty bands raised by HSE06's shift. The index is at 633 nm, from ε∞ in a finite field, with that spectrum's dispersion. A defect's absorption can pull a cell's index below √ε∞.", "check_against_measurements": {"summary": "Against measurements on deposited films, at their measured densities, this method's mean error, and its root-mean-square error in a change, were: Young's modulus 15% high and 31% (9 cases, and 4 with no value); index 31% high and 76% (10 cases, and 7 with no value); dielectric constant κ 4% low and 23% (13 cases, and 1 with no value). Over amorphous materials of all sorts, they were 1% high and 2% for 50 bond lengths, and 1% high and 13% for 53 coordination numbers. The index did no better than predicting no change. No formation energy or thermal conductivity was compared.", "properties": {"Young's modulus": {"bar": "missed, with an error in a change of 31%, against a bar of 22% and 143% for predicting no change", "least_change_taken_as_resolved": "37%"}, "dielectric constant κ": {"bar": "missed, with an error in a change of 23%, against a bar of 15% and 40% for predicting no change", "least_change_taken_as_resolved": "27%"}, "mean bond length": {"bar": "missed, with an error in a change of 2.7% among films, against a bar of 2% and 22% for predicting no change", "least_change_taken_as_resolved": "4%"}, "mean coordination number": {"bar": "missed, with an error in a change of 13% (15% among films), against a bar of 10% and 69% for predicting no change", "least_change_taken_as_resolved": "17%"}}, "failed": {"refractive index": "an error in a change of 76%, against a bar of 3.5% and 18% for predicting no change"}}, "atoms_in_the_cell": {"N": 32, "Si": 65}, "density_g_per_cm3": 2.327, "youngs_modulus_gpa": 146.365, "mean_coordination": 3.608, "mean_bond_length_angstrom": 2.058, "formation_energy_ev_per_atom": -0.406, "pressure_gpa": -7.607, "bulk_modulus_gpa": 81.49, "shear_modulus_gpa": 60.952, "hse06_gap_between_levels_at_gamma_ev": 0.259, "failures": ["It gave no response to a field. Its gap in r²SCAN is under 0.25 eV, which is too narrow for a finite field."], "structure_from_the_learned_potential": {"cubic_cell_side_angstrom": 11.751, "positions_angstrom": {"N": [[3.743, 11.573, 0.655], [1.431, 6.868, 2.552], [8.676, 9.994, 1.827], [5.767, 10.036, 2.065], [7.328, 11.447, 3.912], [8.698, 4.766, 10.83], [9.526, 4.297, 8.046], [1.249, 1.518, 0.19], [5.681, 1.23, 2.073], [10.806, 0.345, 10.885], [5.489, 7.142, 2.76], [11.208, 5.971, 10.01], [1.457, 4.395, 11.511], [1.445, 7.258, 11.581], [3.874, 9.858, 10.265], [6.821, 11.382, 0.027], [3.516, 5.679, 1.35], [3.51, 8.601, 1.097], [3.69, 2.782, 0.698], [1.307, 10.225, 11.644], [10.969, 3.189, 10.313], [8.451, 1.924, 10.676], [1.733, 3.965, 2.606], [11.219, 8.625, 1.414], [5.214, 3.984, 2.865], [10.506, 9.88, 3.919], [11.299, 11.469, 1.752], [3.205, 0.952, 9.965], [2.046, 6.24, 8.974], [6.433, 3.406, 0.235], [10.062, 1.44, 8.389], [3.417, 5.694, 4.183]], "Si": [[3.047, 1.992, 4.939], [11.248, 7.241, 6.484], [3.55, 6.502, 5.725], [7.549, 6.777, 8.33], [2.503, 7.148, 1.201], [5.46, 11.519, 1.131], [1.216, 2.537, 3.566], [6.638, 11.005, 8.606], [8.0, 10.015, 0.207], [1.934, 9.839, 7.608], [5.611, 4.453, 10.732], [9.848, 2.743, 7.236], [4.82, 0.118, 7.392], [1.698, 1.817, 6.877], [10.222, 5.277, 3.097], [9.434, 8.128, 7.905], [8.288, 5.128, 6.916], [10.103, 1.713, 10.083], [0.338, 0.001, 0.225], [0.35, 8.665, 11.637], [5.311, 2.85, 1.472], [3.76, 9.851, 6.108], [6.334, 3.667, 6.517], [3.539, 5.83, 8.107], [4.815, 3.837, 8.537], [3.299, 11.094, 9.169], [5.247, 3.075, 4.447], [1.764, 5.472, 3.579], [1.142, 7.626, 8.183], [5.444, 9.207, 9.737], [8.397, 10.267, 7.172], [10.103, 4.632, 9.75], [1.145, 5.865, 10.522], [10.659, 11.46, 4.733], [3.0, 1.316, 11.698], [3.491, 1.862, 8.469], [7.404, 5.928, 10.47], [8.198, 3.303, 11.735], [10.159, 3.157, 1.712], [6.007, 0.878, 3.764], [10.578, 8.204, 4.48], [9.715, 10.778, 10.341], [6.706, 8.079, 11.447], [4.196, 11.748, 4.956], [7.299, 9.966, 2.972], [2.62, 4.166, 1.079], [6.733, 7.747, 3.963], [0.4, 11.435, 6.732], [10.173, 11.459, 8.083], [11.17, 1.125, 2.855], [7.989, 2.16, 6.003], [11.48, 7.273, 2.547], [7.674, 0.374, 10.45], [5.218, 8.42, 1.542], [0.035, 3.099, 5.775], [0.259, 3.091, 11.72], [3.075, 10.017, 0.079], [10.415, 10.004, 2.179], [8.371, 11.727, 5.297], [5.338, 7.504, 8.116], [5.244, 8.075, 5.837], [4.539, 5.637, 2.806], [11.027, 7.778, 9.666], [8.716, 6.459, 4.628], [11.704, 5.311, 5.077]]}}, "structure_relaxed_by_dft": {"cubic_cell_side_angstrom": 11.751, "positions_angstrom": {"N": [[3.751, 11.569, 0.654], [1.428, 6.876, 2.537], [8.683, 10.007, 1.832], [5.779, 10.03, 2.059], [7.317, 11.43, 3.92], [8.681, 4.77, 10.823], [9.514, 4.276, 8.038], [1.255, 1.52, 0.181], [5.693, 1.22, 2.067], [10.807, 0.344, 10.899], [5.517, 7.146, 2.764], [11.209, 5.963, 10.013], [1.473, 4.398, 11.513], [1.455, 7.245, 11.575], [3.89, 9.87, 10.268], [6.859, 11.394, 0.037], [3.53, 5.68, 1.36], [3.526, 8.595, 1.086], [3.7, 2.778, 0.715], [1.31, 10.219, 11.638], [10.971, 3.202, 10.316], [8.471, 1.923, 10.691], [1.742, 3.973, 2.609], [11.235, 8.638, 1.403], [5.22, 3.975, 2.878], [10.507, 9.883, 3.916], [11.31, 11.477, 1.751], [3.231, 0.942, 9.975], [2.052, 6.242, 8.945], [6.442, 3.392, 0.241], [10.124, 1.429, 8.405], [3.419, 5.72, 4.176]], "Si": [[3.023, 2.008, 4.967], [11.222, 7.261, 6.47], [3.54, 6.546, 5.743], [7.52, 6.76, 8.324], [2.513, 7.143, 1.196], [5.474, 11.51, 1.121], [1.212, 2.544, 3.565], [6.592, 11.043, 8.584], [8.037, 10.029, 0.203], [1.919, 9.833, 7.631], [5.645, 4.411, 10.717], [9.831, 2.705, 7.249], [4.749, 0.132, 7.372], [1.66, 1.853, 6.887], [10.221, 5.282, 3.058], [9.402, 8.11, 7.917], [8.282, 5.118, 6.909], [10.12, 1.716, 10.096], [0.349, 11.75, 0.22], [0.356, 8.654, 11.613], [5.317, 2.839, 1.486], [3.706, 9.802, 6.066], [6.349, 3.69, 6.521], [3.561, 5.855, 8.073], [4.79, 3.853, 8.576], [3.298, 11.088, 9.154], [5.227, 3.061, 4.453], [1.78, 5.49, 3.569], [1.141, 7.622, 8.15], [5.458, 9.213, 9.735], [8.385, 10.282, 7.197], [10.099, 4.636, 9.744], [1.166, 5.863, 10.496], [10.666, 11.463, 4.736], [3.009, 1.31, 11.701], [3.449, 1.881, 8.483], [7.399, 5.959, 10.485], [8.222, 3.301, 11.747], [10.167, 3.156, 1.712], [5.98, 0.853, 3.767], [10.571, 8.209, 4.463], [9.708, 10.786, 10.346], [6.723, 8.104, 11.448], [4.153, 11.74, 4.963], [7.307, 9.959, 2.97], [2.635, 4.169, 1.086], [6.734, 7.753, 3.992], [0.406, 11.435, 6.709], [10.202, 11.443, 8.096], [11.171, 1.135, 2.843], [7.89, 2.04, 6.194], [11.476, 7.279, 2.518], [7.654, 0.4, 10.416], [5.233, 8.417, 1.531], [11.736, 3.095, 5.74], [0.271, 3.101, 11.72], [3.078, 10.015, 0.075], [10.424, 10.014, 2.166], [8.364, 11.695, 5.304], [5.326, 7.535, 8.097], [5.268, 8.092, 5.856], [4.551, 5.643, 2.822], [11.048, 7.764, 9.646], [8.732, 6.426, 4.643], [11.702, 5.325, 5.059]]}}, "run_times": ["melt and quenches on learned NEPs in LAMMPS, and an anneal on PET-MAD-S 1.6, 6 runs (97 to 103 atoms): 5,443 to 5,944 s each on 4 vCPUs (AMD EPYC).", "r²SCAN+rVV10 relaxation in VASP, 6 runs (97 to 103 atoms): 236 to 1,333 s each on 16 vCPUs (AMD EPYC).", "r²SCAN response to a field in VASP, with no result, 2 runs: 71 to 148 s each on 16 vCPUs (AMD EPYC).", "r²SCAN+rVV10 elastic constants in VASP, 6 runs (97 to 103 atoms): 792 to 1,561 s each on 16 vCPUs (AMD EPYC, Intel Xeon).", "HSE06 levels in VASP, 4 runs (97 to 103 atoms): 103 to 167 s each on 16 vCPUs (AMD EPYC, Intel Xeon).", "r²SCAN optical spectrum in VASP, 4 runs (97 to 103 atoms): 357 to 921 s each on 16 vCPUs (AMD EPYC, Intel Xeon).", "r²SCAN response to a field in VASP, 2 runs (103 atoms): 1,175 to 6,737 s each on 16 vCPUs (AMD EPYC).", "r²SCAN+rVV10 force constants in VASP (103 atoms): 985 s on 16 vCPUs (AMD EPYC).", "a step, with no result: 8,145 s on 16 vCPUs (AMD EPYC)."]}